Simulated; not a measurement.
{"material": "amorphous SiO₂/largely crystalline HfO₂ with an oxide layer of V, at 10.9×10¹⁴ cations/cm²", "family": "thinner and thicker dipole layers between amorphous silica and largely crystalline hafnia", "design": {"dopant": "V", "codopant": null, "share": 50, "cations": 12}, "added_cations_1e14_per_cm2": {"V": 10.88}, "method": "Learned potentials made this structure. NEP89 quenched the two films, and PET-MAD relaxed them, and then, with every mass set to 25 u, melted the middle of the stack at 5000 K, held it at 3200 K for 4.5 ps, cooled it to 1400 K in 9 ps and then to 100 K, and relaxed it. r²SCAN at 500 eV (PAW, Γ point, dipole correction) then relaxed it for up to 12 steps, towards 0.12 eV/Å. Atoms tagged 0 stayed where the potentials put them, and those tagged 2 moved as one body. The undoped stacks' and crystalline oxides' values were calculated beforehand in the DFT code, with the same PAW files. A threshold shift is the vacuum step of a blank, which is the same stack with a layer of HfO₂, less this stack's. Each film's order is measured by the strongest Bragg peak of its outermost 12 cations, which is 1 in a perfect crystal. With only that many atoms, even a glass has a sizeable peak by chance. They are mostly atoms that are held during the melt, so either film can be less ordered nearer the layer. A cell counts only if a chain of bonds to oxygen joins the silica to the hafnia. By our own rule, a bond is within 1.25 times the sum of two covalent radii, or 3.1 Å for Ag, Cd, Hg, Tl, Pb, Bi and Po. This test wasn't applied to the blank's cells, or to those of the check against measurements. The blank's layer has as many cations as this one. What HSE06 adds to the blank is taken from a blank with eight.", "check_against_measurements": "At this dose the method failed its check. With La, Al and Y, mean shifts from the blank were 0.37 V off, where predicting no shift gives 0.29, though the three came out in the measured order. From the stack with no layer, which wasn't the check's zero, they were 0.20 V off. The measured values were interpolated or scaled from other doses, and the other elements and quantities are unchecked at this one. No measured shift was compared for V.", "limits": "There is no silicon channel, gate metal or fixed charge, and the layer was put at the interface by hand. The potentials have no explicit long-range electrostatics. PET-MAD's energies favour large dipoles more than r²SCAN's do, so it probably exaggerates differences between layers. The slab's free faces can set its gap. The melt's height is fixed by an assumed volume for each oxide, which the added thickness mostly repeats.", "zero_of_the_shifts": "The blank only adds HfO₂ to HfO₂, which should shift nothing, yet its vacuum step lies 0.41 ± 0.05 V from that of the stack with no layer, for an unknown cause. So the zero of these shifts is unsure by about that much, and those from the blank were mostly more negative than the measured ones.", "threshold_shift_of_all_cells_V": {"mean": -0.652, "standard_error": 0.079, "cells": 111, "mean_from_the_stack_with_no_layer": -0.259}, "r2SCAN": {"vacuum_step_hafnia_less_silica_eV": -1.317, "slab_gap_eV": 1.679, "highest_filled_state_shares": {"O": 0.95, "Si": 0.0, "Hf": 0.05, "V": 0.0}, "lowest_empty_state_shares": {"O": 0.24, "Si": 0.0, "Hf": 0.0, "V": 0.76}, "threshold_shift_V": -0.63, "largest_force_left_eV_per_angstrom": 0.104, "dopants": {"V": {"effective_coordination_number": 3.7, "oxygen_bond_angstrom": 1.725, "share_of_its_oxygens_on_Si": 0.06, "share_of_its_oxygens_on_Hf": 0.21}}, "strongest_Bragg_peak_of_the_outermost": {"Hf": 1.0, "Si": 0.57}, "fewest_bonds_to_cut_to_part_the_films": 2, "Si_O_Si_bridges": 47, "oxygens_on_one_Si": 2, "O_O_bonds": 0}, "structure_from_the_learned_potentials": {"cell_angstrom": [10.5, 10.5, 32.0], "elements": "O O O O O Si O Si O O O O Si O Si O Si O Si O O O O Si O Si Si Si O Si O O O Si O Si Si O Si Si O O Si O O Si O Si O O O O O O O Si Si O O O O Si O O O O O O Si O O Si O O O O Hf O Hf Hf Hf Hf O O O O O O O Hf O O O O O O Hf O Hf Hf O O O O O O Hf O O O O Hf O Hf O O O Hf O Hf O O O O Hf O O O O O Hf Hf Hf O O Hf Hf O O Hf O Hf Hf Hf O V O O O O O O O V V O O O O O O V O V O O O O V O O O V V O V O O O V O O O O V V", "tags": "111010001010100110011111111010010001111111010010001100111010000001000010112111222221212221211121221211112122112121212222221122122212111112112112111111111111111111111111111111111111111111", "positions_angstrom": [[3.862, 2.07, 10.178], [2.666, 7.777, 10.101], [5.852, 5.908, 11.647], [7.817, 4.798, 8.147], [10.453, 4.121, 12.292], [1.522, 1.25, 6.396], [5.402, 3.393, 7.89], [4.64, 0.647, 6.527], [6.044, 10.233, 13.162], [2.52, 8.545, 5.576], [4.158, 4.78, 9.901], [1.077, 5.396, 6.877], [4.292, 0.638, 9.539], [9.558, 6.74, 8.108], [8.636, 4.002, 6.991], [9.578, 0.905, 9.532], [3.046, 7.703, 11.688], [3.071, 0.876, 6.282], [10.462, 2.067, 8.75], [4.236, 8.689, 12.148], [1.825, 8.288, 12.554], [7.626, 6.775, 9.917], [3.879, 0.958, 12.543], [9.748, 5.382, 11.604], [10.365, 1.457, 11.984], [0.278, 8.118, 12.204], [4.815, 10.195, 12.136], [1.106, 8.886, 6.294], [8.349, 5.818, 12.305], [4.436, 5.568, 5.895], [0.708, 10.421, 5.833], [0.658, 2.902, 9.96], [4.964, 9.688, 5.894], [10.241, 6.297, 6.689], [1.336, 2.779, 5.791], [7.472, 9.651, 12.717], [4.476, 5.112, 11.451], [8.092, 0.189, 11.643], [3.623, 2.37, 11.779], [9.591, 0.356, 11.082], [3.35, 6.145, 12.004], [9.443, 4.904, 10.093], [2.011, 4.146, 6.423], [10.266, 9.379, 11.327], [1.316, 8.785, 7.92], [4.153, 4.334, 8.375], [2.129, 2.807, 12.121], [5.995, 3.208, 6.366], [0.04, 7.7, 5.911], [4.352, 5.691, 7.516], [0.122, 6.729, 11.393], [1.71, 1.427, 18.864], [7.597, 3.036, 6.26], [9.241, 5.176, 6.021], [2.937, 10.254, 9.425], [0.632, 2.823, 11.579], [7.23, 6.695, 11.493], [9.753, 3.099, 7.732], [7.247, 8.206, 12.015], [5.626, 4.54, 5.501], [3.855, 8.33, 7.815], [4.02, 8.399, 6.185], [4.667, 7.1, 5.449], [5.421, 1.825, 5.762], [1.115, 1.322, 7.941], [5.298, 10.446, 10.598], [2.792, 3.655, 7.776], [5.012, 0.698, 8.112], [2.661, 8.774, 8.837], [3.067, 4.83, 5.381], [4.524, 3.665, 12.194], [8.626, 5.834, 9.077], [3.418, 10.384, 20.594], [7.359, 3.567, 18.144], [2.21, 2.029, 26.618], [8.233, 9.661, 18.58], [3.917, 9.402, 22.475], [5.713, 8.262, 22.729], [7.46, 8.426, 26.191], [2.208, 5.84, 25.095], [0.459, 8.427, 26.193], [0.46, 3.176, 26.193], [7.46, 6.953, 24.803], [9.239, 0.298, 22.97], [0.459, 9.678, 24.608], [0.331, 6.673, 17.38], [0.46, 1.705, 24.803], [5.711, 7.281, 26.617], [0.46, 4.428, 24.61], [5.608, 6.71, 21.316], [9.207, 9.72, 26.564], [5.431, 6.766, 19.221], [2.113, 5.591, 23.004], [7.472, 1.255, 17.0], [9.208, 2.029, 26.616], [5.804, 1.61, 19.029], [3.96, 8.426, 26.194], [7.458, 1.704, 24.802], [5.95, 1.729, 21.166], [5.709, 5.84, 25.095], [9.24, 3.052, 22.833], [7.518, 5.75, 21.099], [3.869, 5.486, 21.195], [9.108, 8.292, 22.489], [2.209, 7.28, 26.619], [0.359, 0.238, 20.909], [5.708, 0.591, 25.092], [9.209, 7.279, 26.618], [5.579, 0.319, 22.762], [3.945, 7.992, 20.978], [3.957, 4.426, 24.612], [0.434, 9.4, 22.432], [7.459, 9.677, 24.607], [2.214, 6.783, 21.373], [3.957, 9.676, 24.61], [2.198, 3.038, 22.745], [2.207, 9.721, 26.567], [2.209, 0.591, 25.093], [0.46, 6.954, 24.804], [9.209, 0.591, 25.092], [5.709, 2.03, 26.618], [5.709, 4.472, 26.569], [7.142, 8.242, 20.696], [9.278, 5.59, 22.942], [7.459, 3.176, 26.193], [3.96, 1.704, 24.804], [0.491, 5.52, 20.972], [3.959, 6.952, 24.807], [7.457, 4.427, 24.61], [2.206, 4.471, 26.57], [7.534, 4.256, 22.497], [9.21, 5.84, 25.094], [7.402, 9.465, 22.489], [5.835, 3.047, 22.73], [9.342, 1.674, 19.075], [2.099, 1.576, 21.215], [4.003, 4.004, 22.53], [9.209, 4.469, 26.566], [2.204, 0.324, 22.875], [9.24, 1.634, 21.332], [5.71, 9.722, 26.566], [0.477, 4.168, 22.512], [9.358, 6.746, 21.168], [3.959, 3.175, 26.194], [3.967, 2.374, 21.163], [4.339, 6.29, 17.972], [0.872, 4.687, 15.552], [2.283, 2.257, 16.247], [4.501, 7.271, 16.369], [5.675, 9.501, 18.806], [6.96, 7.525, 14.753], [3.121, 8.16, 18.559], [7.005, 7.578, 17.359], [3.879, 9.473, 19.094], [8.824, 2.955, 17.7], [8.37, 9.481, 14.048], [10.463, 0.971, 16.941], [9.912, 4.216, 18.086], [0.455, 2.764, 20.997], [5.586, 4.075, 19.985], [9.03, 3.438, 16.016], [3.11, 1.834, 17.508], [9.355, 8.6, 16.291], [5.999, 0.725, 17.378], [8.926, 7.285, 19.107], [2.206, 8.273, 22.8], [2.96, 5.717, 18.529], [10.092, 7.782, 13.643], [7.22, 8.486, 18.969], [0.564, 7.988, 20.933], [7.632, 2.872, 20.958], [5.726, 5.514, 22.985], [8.818, 7.894, 14.828], [0.19, 0.632, 18.47], [5.858, 9.753, 16.201], [10.034, 4.948, 16.306], [4.937, 1.862, 16.676], [5.197, 4.836, 17.392], [3.643, 3.143, 18.486], [5.451, 3.484, 18.515], [9.088, 6.207, 15.421], [3.54, 0.038, 17.79], [0.466, 9.289, 18.42], [7.523, 0.358, 21.065], [6.002, 8.059, 16.081], [9.997, 7.98, 17.873]]}, "structure_after_r2SCAN": {"cell_angstrom": [10.5, 10.5, 32.0], "elements": "O O O O O Si O Si O O O O Si O Si O Si O Si O O O O Si O Si Si Si O Si O O O Si O Si Si O Si Si O O Si O O Si O Si O O O O O O O Si Si O O O O Si O O O O O O Si O O Si O O O O Hf O Hf Hf Hf Hf O O O O O O O Hf O O O O O O Hf O Hf Hf O O O O O O Hf O O O O Hf O Hf O O O Hf O Hf O O O O Hf O O O O O Hf Hf Hf O O Hf Hf O O Hf O Hf Hf Hf O V O O O O O O O V V O O O O O O V O V O O O O V O O O V V O V O O O V O O O O V V", "tags": "111010001010100110011111111010010001111111010010001100111010000001000010112111222221212221211121221211112122112121212222221122122212111112112112111111111111111111111111111111111111111111", "positions_angstrom": [[3.861, 2.078, 10.172], [2.629, 7.779, 10.103], [5.831, 5.946, 11.658], [7.817, 4.798, 8.147], [10.397, 4.038, 12.3], [1.522, 1.25, 6.396], [5.402, 3.393, 7.89], [4.64, 0.647, 6.527], [6.048, 10.217, 13.154], [2.52, 8.545, 5.576], [4.155, 4.794, 9.9], [1.077, 5.396, 6.877], [4.295, 0.644, 9.536], [9.558, 6.74, 8.108], [8.636, 4.002, 6.991], [9.598, 0.874, 9.517], [3.028, 7.721, 11.684], [3.071, 0.876, 6.282], [10.462, 2.067, 8.75], [4.228, 8.712, 12.104], [1.833, 8.32, 12.574], [7.636, 6.767, 9.95], [3.904, 0.979, 12.54], [9.734, 5.34, 11.649], [10.398, 1.376, 11.962], [0.265, 8.117, 12.333], [4.824, 10.209, 12.119], [1.106, 8.886, 6.294], [8.317, 5.747, 12.322], [4.436, 5.568, 5.895], [0.708, 10.421, 5.833], [0.637, 2.896, 9.969], [4.964, 9.688, 5.894], [10.241, 6.297, 6.689], [1.336, 2.779, 5.791], [7.492, 9.675, 12.708], [4.462, 5.138, 11.45], [8.075, 0.169, 11.576], [3.622, 2.383, 11.77], [9.596, 0.297, 11.055], [3.333, 6.163, 12.008], [9.485, 4.954, 10.102], [2.011, 4.146, 6.423], [10.22, 9.306, 11.361], [1.316, 8.785, 7.92], [4.153, 4.334, 8.375], [2.12, 2.788, 12.117], [5.995, 3.208, 6.366], [0.04, 7.7, 5.911], [4.352, 5.691, 7.516], [0.128, 6.68, 11.613], [1.674, 1.921, 19.197], [7.597, 3.036, 6.26], [9.241, 5.176, 6.021], [2.947, 10.248, 9.438], [0.618, 2.772, 11.584], [7.242, 6.682, 11.527], [9.753, 3.099, 7.732], [7.317, 8.171, 12.123], [5.626, 4.54, 5.501], [3.855, 8.33, 7.815], [4.02, 8.399, 6.185], [4.667, 7.1, 5.449], [5.421, 1.825, 5.762], [1.115, 1.322, 7.941], [5.319, 10.47, 10.591], [2.792, 3.655, 7.776], [5.012, 0.698, 8.112], [2.661, 8.774, 8.837], [3.067, 4.83, 5.381], [4.508, 3.688, 12.188], [8.626, 5.834, 9.077], [3.431, 10.953, 20.925], [7.372, 4.004, 18.481], [2.122, 2.561, 26.942], [8.305, 10.166, 18.928], [3.854, 9.943, 22.806], [5.651, 8.801, 23.022], [7.372, 8.958, 26.516], [2.121, 6.372, 25.42], [0.372, 8.959, 26.518], [0.372, 3.708, 26.518], [7.372, 7.485, 25.128], [9.171, 0.83, 23.282], [0.371, 10.21, 24.933], [0.322, 7.15, 17.682], [0.373, 2.237, 25.128], [5.623, 7.813, 26.942], [0.372, 4.96, 24.935], [5.538, 7.247, 21.607], [9.12, 10.252, 26.889], [5.436, 7.333, 19.508], [2.054, 6.116, 23.316], [7.404, 1.71, 17.364], [9.121, 2.561, 26.941], [5.715, 2.146, 19.36], [3.873, 8.958, 26.519], [7.371, 2.236, 25.127], [5.838, 2.263, 21.502], [5.621, 6.372, 25.42], [9.15, 3.59, 23.158], [7.44, 6.279, 21.418], [3.789, 6.046, 21.478], [9.031, 8.827, 22.815], [2.122, 7.812, 26.944], [0.281, 0.761, 21.191], [5.621, 1.123, 25.417], [9.122, 7.811, 26.943], [5.485, 0.865, 23.104], [3.888, 8.556, 21.272], [3.87, 4.958, 24.936], [0.358, 9.941, 22.753], [7.371, 10.209, 24.932], [2.133, 7.331, 21.703], [3.87, 10.208, 24.934], [2.115, 3.57, 23.076], [2.119, 10.253, 26.892], [2.121, 1.123, 25.418], [0.372, 7.486, 25.129], [9.122, 1.123, 25.416], [5.622, 2.562, 26.942], [5.621, 5.004, 26.894], [7.133, 8.768, 21.004], [9.202, 6.128, 23.253], [7.372, 3.708, 26.518], [3.872, 2.236, 25.129], [0.421, 6.064, 21.297], [3.871, 7.484, 25.132], [7.37, 4.959, 24.935], [2.119, 5.003, 26.895], [7.44, 4.788, 22.823], [9.122, 6.372, 25.419], [7.335, 9.999, 22.819], [5.728, 3.593, 23.04], [9.304, 2.177, 19.443], [2.034, 2.125, 21.552], [3.903, 4.573, 22.848], [9.121, 5.001, 26.891], [2.116, 0.856, 23.182], [9.146, 2.173, 21.67], [5.622, 10.254, 26.891], [0.392, 4.703, 22.837], [9.28, 7.286, 21.492], [3.872, 3.707, 26.519], [3.871, 2.975, 21.446], [4.44, 6.801, 18.188], [0.874, 5.12, 15.874], [2.215, 2.669, 16.586], [4.541, 7.806, 16.619], [5.703, 10.044, 19.087], [7.01, 7.955, 15.035], [3.061, 8.71, 18.896], [7.021, 8.159, 17.64], [3.883, 9.964, 19.454], [8.828, 3.391, 18.038], [8.432, 9.682, 14.024], [10.373, 1.483, 17.34], [9.914, 4.677, 18.382], [0.375, 3.293, 21.331], [5.531, 4.638, 20.253], [9.046, 3.829, 16.335], [3.062, 2.338, 17.862], [9.412, 9.025, 16.454], [5.916, 1.2, 17.707], [8.907, 7.772, 19.376], [2.145, 8.811, 23.116], [3.037, 6.244, 18.669], [10.132, 7.934, 13.824], [7.242, 9.022, 19.282], [0.484, 8.531, 21.266], [7.53, 3.397, 21.292], [5.627, 6.061, 23.286], [8.871, 8.239, 15.026], [0.143, 1.092, 18.856], [5.845, 10.269, 16.444], [10.01, 5.349, 16.6], [4.893, 2.365, 16.994], [5.319, 5.348, 17.66], [3.611, 3.725, 18.714], [5.428, 3.993, 18.806], [9.05, 6.572, 15.726], [3.56, 0.562, 18.163], [0.44, 9.761, 18.688], [7.423, 0.89, 21.397], [6.046, 8.587, 16.323], [9.971, 8.452, 18.116]]}, "notes_on_the_results": {"note": "This is one small cell. Its step scatters from cell to cell by 0.6 to 1.2 V, depending on the layer, so only the mean of many is a prediction. A state's shares are as the DFT code divides it among the atoms, and another division would give other shares. In 27 of the 111 cells in the mean, cutting 3 bonds or fewer would part the two films. The other 84 have a mean shift of −0.61 ± 0.08 V."}, "run_times": ["melt and quench of 2 cells with the learned potential PET-MAD, 64 runs (186 atoms): 2,496 to 8,073 s each on 4 vCPUs (AMD EPYC, Intel Xeon).", "r²SCAN relaxation, 127 runs (186 atoms): 136 to 1,476 s each on 16 vCPUs (AMD EPYC, Intel Xeon).", "HSE06 single point, 4 runs (186 atoms): 783 to 1,793 s each on 16 vCPUs (AMD EPYC, Intel Xeon)."]}